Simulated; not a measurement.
{"fragment": "Al(N(CH3)2)3", "formula": "AlC6H18N3", "face": "NiAl(100)", "about": "Part of a network of reactions for the thermal atomic layer deposition of NiAl on itself. The slab was cut from the crystal at rev-vdW-DF2's lattice (a = 2.881 Å), and is 8.6 Å thick, with its lowest 57% of atoms held and Al outermost. In rev-vdW-DF2 its surface energy is 26% above that of the lowest face that was tried, (110), at chemical potentials midway between those of the film's equilibria with its two neighbouring solids. In rev-vdW-DF2's tests of this slab with Cl, CO and an adatom, a finer k-mesh than the energies' moved an energy of adsorption by up to 0.02 eV (1.4%), a wider cell (where the site was the same) by 0.007 eV (0.4%), and more held layers by 0.03 eV (1.9%), where the percentages are of those energies' mean size.", "method": "Plane-wave PAW DFT. rev-vdW-DF2 made the structures and vibrations, from starts that learned potentials proposed, and r²SCAN+rVV10, optB88-vdW and RPBE are single points on those structures. optB88-vdW is close kin to rev-vdW-DF2, so their agreement shows little, and RPBE has no dispersion, so it binds large fragments too weakly. A star marks what is adsorbed. Each fragment is alone in its cell on a clean face, where a film that grows is crowded and rough. Energies are electronic, with no zero-point energy unless they say so. The slab is Al72Ni54, with its lowest 72 atoms held, in a cell of 1.49 nm² by 27.5 Å, with a dipole correction. Its k-mesh is 2×2 shifted for structures and 3×3 shifted for energies, which are extrapolated from a Gaussian smearing of 0.2 eV. Each energy had a search for lower electronic states. rev-vdW-DF2's also tested for a magnet, and the other methods have spin only where it found one. Free molecules and solids were relaxed in rev-vdW-DF2 too, in cells and meshes of their own, and each method has one cutoff for them and the slab. Atoms count as bonded within 1.22 times the sum of their covalent radii plus 0.1 Å, and hollows of different stacking aren't told apart. Wavenumbers are with the slab held still, so by the reduced mass the stretch of a bond to one of its atoms is too low, by up to about half where that atom is much the lighter.", "search": "The learned potential PET-MAD relaxed 112 starts, which were made by bringing the free molecule down onto the face, and as that could put its centre on the slab, 72 more that were docked. It then tried 96 changes to the lowest. Another learned potential relaxed 144 more starts. DFT relaxed 3 of the proposed structures.", "known_errors": ["Against 9 binding energies of H, O and small molecules on Ru, Rh and Ir, derived from measurements, the mean absolute error was 0.33 eV (29% of the mean size) in rev-vdW-DF2, 0.49 (43%) in r²SCAN+rVV10, 0.33 (29%) in optB88-vdW and 0.29 (25%) in RPBE. In rev-vdW-DF2, all of them were too strong. RPBE's error is mostly that of NH₃ and two alkanes, which it binds too weakly or not at all. In rev-vdW-DF2, 7 differences between them of over 0.2 eV (0.61 on average) were 25% off, and 100% had the right sign. So rev-vdW-DF2 missed our pass mark (0.2 eV and 25%, with differences under 50% off and 85% right in sign). Trends between faces are barely tested. No measured case had a halogen, a precursor or a large ligand, or was on Mo or a compound.", "In all 26 whole reactions that were checked against tabulated enthalpies (of metal halides, carbonyls and RuO₄), all four methods put the way from the gaseous precursor to the film too far uphill, by a mean 1.6 to 1.9 eV a molecule (47% to 57% of the mean size). Their spread doesn't show this error, and how it's shared among the steps is unknown.", "A random 75 early fragments were searched again, about three times as hard and from another seed. In rev-vdW-DF2 that found a state over 0.1 eV lower (3% of a mean formation energy) in 6 of them, by at most 0.8 eV. The larger ones among them had had about 50 to 65 starts on PET-MAD, where later ones have 112."], "adsorption_energy_eV": {"reaction": "Al(N(CH3)2)3(g) → Al(N(CH3)2)3*", "rev-vdW-DF2": -3.4, "r²SCAN+rVV10": -3.63, "optB88-vdW": -3.52, "RPBE": -1.72, "range": "1.91 eV, 62% of their mean size (0.23 eV without RPBE)", "signs": "agree"}, "formation_energy_eV": {"reaction": "Al(solid) + 6 CH4(g) + 3 NH3(g) → Al(N(CH3)2)3* + 7.5 H2(g)", "rev-vdW-DF2": 1.57, "r²SCAN+rVV10": 2.09, "optB88-vdW": 1.11, "RPBE": 4.74, "range": "3.63 eV, 153% of their mean size (0.98 eV without RPBE)", "signs": "agree"}, "desorption": {"about": "Whole, by detailed balance with an ideal gas, assuming that every collision sticks with no barrier, on 15 sites a nm². It may react sooner. The adsorbate's atoms vibrate harmonically on a rigid slab, with imaginary modes and those under 50 cm⁻¹ raised to that, which understates the entropy of what is loosely bound.", "°C": [200, 300, 400], "rev-vdW-DF2_zero_point_change_on_adsorbing_eV": 0.03, "free_energy_of_adsorption_at_10_Pa_eV": {"rev-vdW-DF2": [-1.89, -1.59, -1.28], "r²SCAN+rVV10": [-2.12, -1.82, -1.51], "optB88-vdW": [-2.01, -1.7, -1.4], "RPBE": [-0.21, 0.09, 0.4]}, "log10_rate_constant_per_s": {"rev-vdW-DF2": [-16.4, -10.2, -5.9], "r²SCAN+rVV10": [-18.8, -12.2, -7.6], "optB88-vdW": [-17.6, -11.2, -6.8], "RPBE": [1.5, 4.6, 6.7], "range": [20.3, 16.8, 14.3], "range_without_RPBE": [2.4, 2.0, 1.7]}}, "in_rev-vdW-DF2": {"bonded": "Al to 3 Al; N to 1 Al (×2)", "bonds_to_the_slab_Å": {"Al1–Al(s)": [2.53, 3.12, 3.13], "N6–Al(s)": [2.02], "N24–Al(s)": [2.02]}, "own_bonds_Å": {"Al1–N6": 2.02, "C2–N6": 1.48, "N6–C7": 1.49, "Al1–N15": 1.82, "C11–N15": 1.45, "N15–C16": 1.45, "Al1–N24": 2.03, "C20–N24": 1.48, "N24–C25": 1.49}, "bader_charge_e": "not given, as its basins were doubtful", "work_function_eV": {"clean": 4.24, "with_it": 3.7}, "largest_move_of_a_slab_atom_Å": 0.2, "wavenumbers_cm-1": "37 55 67 74 93 98 129 169 175 190 198 214 221 229 240 245 251 252 281 289 299 305 349 362 375 465 467 483 487 615 868 871 972 1002 1003 1056 1070 1073 1075 1079 1079 1122 1133 1135 1163 1188 1189 1252 1376 1377 1393 1400 1403 1406 1415 1417 1420 1420 1425 1426 1429 1435 1441 1446 1452 1469 2813 2821 2831 2846 2879 2882 2890 2891 2941 2944 2958 2960 2961 2965 2973 2980 2981 2985", "poses_and_their_eV_above_it_on_the_structures_mesh": [["Al to 3 Al; N to 1 Al (×2)", 0.0], ["Al to 4 Al; N to 1 Al (×2)", 0.33], ["Al to 4 Al and 1 Ni; N to 1 Al (×3)", 0.45]], "structure_Å": "Al1 0.00 0.00 2.35; C2 -1.78 2.38 2.86; H3 -1.56 2.28 3.94; H4 -1.08 3.09 2.41; H5 -2.79 2.82 2.76; N6 -1.71 1.06 2.19; C7 -2.75 0.20 2.84; H8 -3.76 0.61 2.65; H9 -2.69 -0.83 2.45; H10 -2.58 0.16 3.93; C11 0.14 -2.24 4.13; H12 0.16 -2.73 3.15; H13 -0.70 -2.67 4.71; H14 1.08 -2.51 4.66; N15 0.01 -0.80 3.98; C16 -0.03 -0.13 5.26; H17 -0.88 -0.46 5.89; H18 -0.12 0.96 5.14; H19 0.89 -0.31 5.86; C20 1.78 2.37 2.87; H21 2.80 2.80 2.80; H22 1.09 3.09 2.41; H23 1.53 2.26 3.94; N24 1.72 1.06 2.18; C25 2.74 0.19 2.84; H26 3.76 0.59 2.65; H27 2.69 -0.83 2.44; H28 2.57 0.14 3.92; Al(s) -1.95 1.10 0.18; Al(s) 1.96 1.10 0.18; Al(s) 0.00 -1.08 0.06"}, "run_times": ["a search for a fragment's poses with the learned potential PET-MAD (154 atoms): 2,125 s on 16 vCPUs (AMD EPYC).", "relaxations with a learned potential, and not DFT (154 atoms): 28 s on one shared H100.", "rev-vdW-DF2 relaxation of a slab, 4 runs (126 to 154 atoms): 69 to 661 s each on 16 vCPUs (AMD EPYC, Intel Xeon).", "rev-vdW-DF2 single point on a slab, with a search for lower electronic states, 3 runs (126 to 154 atoms): 41 to 723 s each on 16 vCPUs (AMD EPYC).", "r²SCAN+rVV10 single point on a slab, with a search for lower electronic states, 2 runs (126 to 154 atoms): 311 to 316 s each on 16 vCPUs (AMD EPYC, Intel Xeon).", "optB88-vdW single point on a slab, with a search for lower electronic states, 2 runs (126 to 154 atoms): 81 to 259 s each on 16 vCPUs (AMD EPYC, Intel Xeon).", "RPBE single point on a slab, with a search for lower electronic states, 2 runs (126 to 154 atoms): 66 to 196 s each on 16 vCPUs (AMD EPYC, Intel Xeon).", "rev-vdW-DF2 force constants of an adsorbate by finite differences in the DFT code, 5 runs (154 atoms): 950 to 2,118 s each on 16 vCPUs (AMD EPYC, Intel Xeon)."]}